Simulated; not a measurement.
{"formula": "InGaPaCl6", "space_group": "P-31c", "property": "magnetic ordering temperature, exchange couplings and magnons", "method": {"name": "r²SCAN+rVV10 fit to collinear orders' energies, with a classical Monte Carlo", "program": "The DFT code and UppASD 6.0.2", "known_error": "Our tests had too few crystals with such spins to give its error."}, "notes": ["These values belong to the calculated collinear order, which may well not be the real one, and another order would have others.", "The couplings are from the energies of collinear orders, with the relaxed crystal held. 9 runs were made, in cells of up to 36 atoms. The k-meshes have 9 to 18 points.", "The remaining notes are on the crystal's structure and ground state.", "Few compounds of Pa have been made, so a missing competing phase is likelier than usual.", "A partly filled 5f shell has several states in r²SCAN, and a calculation can end in one that is up to 0.1 eV per atom above the lowest, with another gap and another ranking of the magnetic orders.", "r²SCAN puts the filled 5f levels of protactinium too high and the empty ones too low, so the real gap may be much wider than r²SCAN's, as it was by 1.5 to 2 eV in our tests of three dioxides.", "With spin–orbit coupling a gap in r²SCAN+rVV10 is usually too narrow, so it needn't be nearer the real one than the gap without.", "r²SCAN+rVV10 can choose the wrong magnetic order, or give one to a crystal that really has none."], "caution": "Some of these results are doubtful; see the notes after them.", "structure": {"cell": {"a": 7.465, "c": 12.131}, "sites": [["In", "2b", 0, 0, 0], ["Ga", "2c", "1/3", "2/3", 0.25], ["Pa", "2d", "2/3", "1/3", 0.25], ["Cl", "12i", 0.0319, 0.3796, 0.6275]], "relaxed_in": "r²SCAN+rVV10", "starting_structure": "a calculated one from the Alexandria database"}, "values": {"curie_temperature_K": null}, "ground_state": {"method": "r²SCAN+rVV10", "program": "dft", "energy_above_hull_meV_per_atom": 77, "magnetic_order": "ferromagnetic", "kind_of_order_is_decided_in_this_method": false}, "notes_on_the_results": {"notes": ["The fit is too poor for any of the figures below to be given as a value. Such a misfit comes from couplings of more than two spins, from orbitals that are filled differently in different orders, or from longer couplings than could be fitted.", "They are fitted to E = −Σ J e·e over pairs of unit vectors, so a positive J favours parallel spins. There are 2 couplings, out to 7.5 Å, which take in those of longer bonds. Of the couplings, 1 is too small to tell from none, and taken as none. The fit misses the energies by 0.01 meV per spin, where those energies span 0.04 meV per spin. The spins are Pa 1.0 μB, by the orders' net moments. Spin–orbit coupling is left out, and the functional describes the f moments of Pa badly, so what follows may be far from the truth.", "No coupling reaches 0.01 meV, so its spins are as good as free, and there are no values.", "The remaining notes are on the crystal's structure and ground state.", "The ground state's moments on protactinium are the spins alone, without the orbital moments that spin–orbit coupling brings. The real moments on protactinium, and their order, may be quite different, or they may vanish.", "The magnetic order is undecided, since the lowest states are too close to rank with confidence. The spins lie 7.4 Å or more apart and hardly couple, so they would be paramagnetic at all but the lowest temperatures."]}, "run_times": {"this_property": ["r²SCAN+rVV10 single point, 2 runs (18 atoms, 18 k-points, spin-polarised): 31 to 42 s each on 4 vCPUs (Intel Xeon).", "r²SCAN+rVV10 single point, 7 runs (36 atoms, spin-polarised): from 9 s to 29 s (both of those: 9 k-points) on 16 vCPUs (Intel Xeon), summing to 2.5 min.", "Together these used 44 vCPU-minutes."]}}